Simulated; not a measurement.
{"formula": "AuSn2Se4", "space_group": "Cc", "property": "electric field gradients and quadrupole couplings", "method": {"name": "r²SCAN+rVV10", "program": "dft", "known_error": "These runs use's own PAW data, which differ from the ground state's."}, "notes": ["The gradients are for atoms at rest. Vzz is the tensor's principal value of largest size. A coupling is the size of eQVzz/h, for the isotope's tabulated quadrupole moment Q (Stone, IAEA, INDC(NDS)-0833, 2021). A site's number counts its element's sites in the structure's order.", "Spin–orbit coupling is left out, which can move the gradients at and beside Au and Sn. In our tests it moved some heavy elements' by next to nothing, and Bi's in Bi₂Se₃ by over half."], "structure": {"cell": {"a": 10.274, "b": 11.808, "c": 7.825, "beta": 131.02}, "sites": [["Au", "4a", 0, 0.1258, 0], ["Sn", "4a", 0.0725, 0.4888, 0.7292], ["Sn", "4a", 0.3451, 0.2386, 0.7743], ["Se", "4a", 0.0612, 0.2564, 0.7391], ["Se", "4a", 0.1239, 0.2708, 0.2928], ["Se", "4a", 0.3238, 0.0063, 0.7645], ["Se", "4a", 0.3324, 0.4794, 0.7101]], "relaxed_in": "r²SCAN+rVV10", "starting_structure": "a calculated one from the Alexandria database"}, "values": {"sites": {"Au": {"Vzz_1e21_V_per_m2": -31.1, "asymmetry": 0.09, "Vzz_axis": "towards a neighbouring Se", "isotope": "197Au", "quadrupole_coupling_size_MHz": 411, "highest_NQR_line_MHz": 206}, "Sn1": {"Vzz_1e21_V_per_m2": -5.43, "asymmetry": 0.24}, "Sn2": {"Vzz_1e21_V_per_m2": -5.46, "asymmetry": 0.24}, "Se1": {"Vzz_1e21_V_per_m2": -3.84, "asymmetry": 0.72}, "Se2": {"Vzz_1e21_V_per_m2": 2.37, "asymmetry": 0.43}, "Se3": {"Vzz_1e21_V_per_m2": -3.73, "asymmetry": 0.64}, "Se4": {"Vzz_1e21_V_per_m2": 2.44, "asymmetry": 0.38}}}, "ground_state": {"method": "r²SCAN+rVV10", "program": "dft", "energy_above_hull_meV_per_atom": 91, "magnetic_order": "none"}, "notes_on_the_results": {"notes": ["Among the atoms of Au, Vzz lies along 2 different directions.", "By Löwdin's projections in the DFT code, Au's d orbitals hold 9.68 electrons, and dxy + dx²−y² − (dxz + dyz)/2 − dz² is +0.18, with z along the axis of Vzz. These counts move charge from anions to cations, so they compare only between sites with like neighbours, and to about 0.03 electron. A positive imbalance makes Vzz more positive, but uneven p orbitals, which aren't counted, often outweigh it.", "The gradient at Au is less sure than the known error says. Those of linear gold(I) were 11 to 38% too small, and those of square-planar gold(III) up to 1.9 mm/s off, most of all where the measured one is near zero.", "At Sn1, Sn2, Se1, Se2, Se3 and Se4, a coarser mesh of k-points may change the gradient by up to a quarter, or by 0.04 × 10²¹ V/m² where it is small.", "The remaining notes are on the crystal's structure and ground state.", "The crystal's structure is within 0.1 Å of space group I4_1md."]}, "run_times": {"this_property": ["r²SCAN+rVV10 single point with electric field gradients (14 atoms, 8×8×8 k-mesh): 50 s on 16 vCPUs (Intel Xeon).", "r²SCAN+rVV10 single point with electric field gradients on a coarser k-mesh as a check (14 atoms, 288 k-points): 2.6 min on 4 vCPUs (Intel Xeon).", "r²SCAN+rVV10 single point (14 atoms, 288 k-points): 54 s on 16 vCPUs (AMD EPYC).", "Together these used 38 vCPU-minutes."]}}